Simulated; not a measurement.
{"formula": "C16H21NO2", "space_group": "P2_1", "property": "spin–orbit splittings at the band edges", "method": {"name": "r²SCAN with spin–orbit coupling", "program": "dft", "known_error": "In our tests on 11 semiconductors with no atom heavier than tellurium, r²SCAN's split-off energies were typically 5% under the measured ones (in Carrier and Wei, arXiv:cond-mat/0403409), while its gaps are usually too narrow, and its spin splittings have had only one test against measurement (Sakano et al., arXiv:1205.3005)."}, "notes": ["The bands, and so the gap, were made self-consistent with spin–orbit coupling, with no atom moved.", "Coordinates of k are in the reciprocal axes of the conventional cell.", "The remaining notes are on the crystal's structure and ground state.", "In a crystal of molecules, the gap in r²SCAN+rVV10 was typically 35 to 45% narrower than by G₀W₀ in our tests."], "values": {"r²SCAN_gap_without_the_coupling_eV": 3.82, "r²SCAN_gap_with_the_coupling_eV": 3.82, "valence_top_at": "zone-boundary point k = (0, 0.5, 0.5)", "conduction_bottom_at": "zone-boundary point k = (0, 0, 0.5)", "valence_spin_splitting_meV": 0, "conduction_spin_splitting_meV": 0, "conduction_spin_splitting_coefficient_α_eV_Å": "under 0.05"}, "structure": {"cell": {"a": 10.827, "b": 5.252, "c": 11.688, "beta": 98.01}, "sites": [["C", "2a", 0.017, 0, 0.1087], ["C", "2a", 0.0144, 0.9483, 0.7727], ["C", "2a", 0.1049, 0.3651, 0.2147], ["C", "2a", 0.102, 0.5842, 0.8788], ["C", "2a", 0.1207, 0.1402, 0.1559], ["C", "2a", 0.1188, 0.8092, 0.8194], ["C", "2a", 0.1359, 0.5326, 0.5517], ["C", "2a", 0.2097, 0.7807, 0.554], ["C", "2a", 0.2301, 0.8612, 0.4328], ["C", "2a", 0.2493, 0.9021, 0.8099], ["C", "2a", 0.3159, 0.9607, 0.93], ["C", "2a", 0.3347, 0.7728, 0.6332], ["C", "2a", 0.4274, 0.5702, 0.6067], ["C", "2a", 0.4492, 0.6649, 0.8128], ["C", "2a", 0.4802, 0.0534, 0.281], ["C", "2a", 0.4866, 0.4006, 0.1307], ["H", "2a", 0.0286, 0.8257, 0.062], ["H", "2a", 0.0267, 0.1245, 0.7272], ["H", "2a", 0.0409, 0.563, 0.5084], ["H", "2a", 0.1308, 0.464, 0.6391], ["H", "2a", 0.1416, 0.8849, 0.3765], ["H", "2a", 0.1538, 0.9296, 0.5881], ["H", "2a", 0.1857, 0.4764, 0.2495], ["H", "2a", 0.1829, 0.4749, 0.9158], ["H", "2a", 0.2139, 0.0747, 0.1476], ["H", "2a", 0.1774, 0.384, 0.5038], ["H", "2a", 0.243, 0.0828, 0.7614], ["H", "2a", 0.2801, 0.0422, 0.4339], ["H", "2a", 0.2694, 0.1129, 0.9705], ["H", "2a", 0.285, 0.7191, 0.3935], ["H", "2a", 0.3229, 0.7936, 0.9865], ["H", "2a", 0.3785, 0.9633, 0.6274], ["H", "2a", 0.3784, 0.3896, 0.5888], ["H", "2a", 0.3972, 0.1678, 0.2863], ["H", "2a", 0.4448, 0.5292, 0.8833], ["H", "2a", 0.4492, 0.8594, 0.2602], ["H", "2a", 0.4732, 0.6187, 0.5321], ["O", "2a", 0.3782, 0.4579, 0.1302], ["O", "2a", 0.4401, 0.0549, 0.9226], ["N", "2a", 0.3223, 0.7167, 0.7539]], "relaxed_in": "r²SCAN+rVV10", "starting_structure": "a measured one from the Crystallography Open Database"}, "ground_state": {"method": "r²SCAN+rVV10", "program": "dft", "energy_above_hull_meV_per_atom": 142, "magnetic_order": "none"}, "notes_on_the_results": {"notes": ["Without the coupling, neither edge is a threefold level that lies clear of the other bands, so no split-off energy is given.", "Spins at the valence edge: the band's two branches lie within 1 meV of each other. At the zone-boundary point k = (0, 0.5, 0.5) the level is fourfold, or nearly, so no one linear coefficient describes it.", "Spins at the conduction edge: the band's two branches lie within 1 meV of each other. Near the zone-boundary point k = (0, 0, 0.5) they have no splitting that is linear in k, or one with a coefficient under 0.05 eV Å.", "The remaining notes are on the crystal's structure and ground state.", "Its volume ends 8% smaller than in the measured structure from which it began. The calculation leaves out thermal and zero-point expansion."]}, "run_times": {"this_property": ["r²SCAN single point, 2 runs (80 atoms): 15 s (16 k-points) and 41 s (72 k-points) on 16 vCPUs (Intel Xeon).", "r²SCAN single point with band energies, 2 runs (80 atoms, 16 k-points): 67 s (bands at 36 k-points) and 72 s (bands at 68 k-points) on 16 vCPUs (Intel Xeon).", "r²SCAN+SOC single point with band energies (80 atoms, 16 k-points, with a search for the band edges over many further k-points): 5.2 min on 16 vCPUs (Intel Xeon).", "Together these used 2.3 vCPU-hours."]}}